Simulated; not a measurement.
{"subject": "Diffusion of Pd along the coincidence interface of Ru(0001) with β-Si3N4(0001)", "series": ["Solutes and the host's own atoms diffusing along the coincidence interface of Ru(0001) with β-Si3N4(0001), in which the moving element changes", "Diffusion of Pd along interfaces of Ru (hcp), in which the liner or cap changes"], "method": "Plane-wave PAW r²SCAN, at a cutoff of 510 eV, with no spin–orbit coupling, zero-point energy, tunnelling or entropy. The periodic cell has 318 sites and one defect, 13.5 Å from its images. Its size is fixed, as are the atoms at its second interface, 12.5 Å away. The perfect crystal's cell has 96 sites, and meshes that are about as dense. A learned potential proposed the defect's forms and the hops between them, some of several atoms at once, from 4.5 Å into the Ru, where heights are negative, to 1.0 Å beyond the interface. The guest wasn't tried on the sites of the Si3N4 or inside that, where it may lie lower. An optimiser of ours then relaxed on r²SCAN's forces the forms that might be lowest, and the forms and saddles of the lowest routes, aiming at 0.03 eV/Å, on 2 k-points and with a Gaussian smearing of 0.25 eV. Those runs had no spin. It passed by those of the host's hops that the potential, corrected by the case's DFT results, put about 0.3 eV or more under their route's top. For some lesser hop it found only a path that stays under the route's top, and no saddle. Hops in which atoms pass from site to site in a ring round the cell were left out. Each relaxed hop was traced from end to end, in steps that move no atom by more than about 1 Å, so a short one may have no points but its ends and its top. No frequencies were calculated. Each energy is a single point on 16 k-points, with a search for lower electronic states, extrapolated from a smearing of 0.15 eV. There the program solves a few k-points and interpolates to the rest, and the search's trials take a coarser mesh. The other methods are such single points on r²SCAN's deciding structures, on 16 k-points, scaled to their own volume of Ru: PBEsol (480 eV, lengths × 0.9954) and RPBE (480 eV, lengths × 1.0116). Lengths, charges and moments are r²SCAN's. A route is a chain of hops that carries Pd on without end, at least partly along the named direction, and its migration barrier is its highest point over that defect's lowest form. A guest and its vacancy or extra atom travel together, within about half the cell's width, so routes on which they part are left out. Each activation energy counts from the lowest state in its own cell, so where the interface binds the mover it can have a higher one than the crystal and still carry more. An activation energy adds the cost of forming that defect from the lowest state of Pd in the same cell, with the host's atoms taken from or given to the perfect crystal.", "known_errors": "In random cases without a gap, a second search, twice as hard and on another potential, changed the easiest direction's value by 0.03 eV on average (2% of the mean value), and by over 0.1 eV in 4 of 32, and the other direction's by 0.02 eV on average (1% of the mean value), and by over 0.1 eV in 3 of 32. In tests, mostly of metals' grain boundaries, a new search in a cell of about twice the area changed the easiest direction's value by 0.15 eV on average (8% of the mean value), and by over 0.1 eV in 7 of 12, and the other direction's by 0.13 eV on average (6% of the mean value), and by over 0.1 eV in 3 of 11. One ordered boundary or interface at 0 K isn't a real one, which is more disordered and has many routes.", "lab_check": "This sort missed its lab check, of activation energies along wires' interfaces. Differences between liners or caps were off by 0.39 eV, or 128% of their measured size. Real liners and caps are often amorphous, and ours are crystals.", "clean_interface": {"method": "r²SCAN", "surface_cells_of_wire_and_partner": [25, 3], "angle_between_their_shortest_lattice_vectors_deg": 30.0, "wire_strain_percent": 0, "partner_principal_strains_percent": [2.6, 2.6], "wire_thickness_A": 12.5, "partner_thickness_A": 12.0, "wire_atoms_in_a_full_layer": 25, "wire_atoms_added_at_the_interface": 0, "wires_outer_layers": [{"atoms": 25, "spacing_from_the_partners_first_layer_A": 2.01}], "pairs_across_the_interface": {"Ru-N": {"shortest_A": 2.09, "within_2.6_A": {"pairs_per_nm2": 11.4, "mean_A": 2.26}}, "Ru-Si": {"shortest_A": 2.3, "within_3.08_A": {"pairs_per_nm2": 17.1, "mean_A": 2.69}}}, "work_of_separation_J_m2": 2.63, "work_of_parting_one_layer_within_the_wire_J_m2": 5.14, "found_by": "learned potentials' searches over translations and the number of the wire's atoms, with the lowest forms relaxed in r²SCAN. The orientation and termination were chosen, and the interface was kept sharp."}, "doubts": ["Some of these results are doubtful; see the notes after them."], "in_the_perfect_crystal": [{"defect": "Pd on a site", "searched": {"PET-MAD": {"starts": 5, "forms": 1}, "r²SCAN": {"forms": 1}}, "forms": [{"form": "A", "Pd": {"neighbours_A": {"Ru": [2.67, 2.67, 2.67, 2.67, 2.67, 2.67, 2.72, 2.72, 2.72, 2.72, 2.72, 2.72]}, "next_atom_beyond_those_A": 3.78, "Voronoi_volume_A3": 13.9, "from_the_nearest_Ru_site_A": 0.0, "Bader_charge_e": -0.28}, "over_the_lowest_form_eV": {"r²SCAN": 0.0}}], "lowest_form_over_the_lowest_state_of_Pd_here_eV": {"r²SCAN": 0.0, "PBEsol": 0.0, "RPBE": 0.0}}, {"defect": "Pd in place of Ru, with one Ru vacancy", "searched": {"PET-MAD": {"starts": 40, "forms": 8, "paths": 27}, "r²SCAN": {"forms": 3, "paths": 3, "further_tops_looked_at": 1}}, "forms": [{"form": "A", "Pd": {"neighbours_A": {"Ru": [2.66, 2.66, 2.66, 2.66, 2.69, 2.69, 2.7, 2.7, 2.74, 2.74, 2.79]}, "next_atom_beyond_those_A": 3.73, "Voronoi_volume_A3": 15.0, "from_the_nearest_Ru_site_A": 0.05, "Bader_charge_e": -0.29}, "emptiest_Ru_site_before_it_was_emptied": {"neighbours_A": {"Ru": [2.64, 2.64, 2.64, 2.64, 2.64, 2.64, 2.7, 2.7, 2.7, 2.7, 2.7, 2.7]}, "next_atom_beyond_those_A": 3.78, "Voronoi_volume_A3": 13.5}, "nearest_atom_to_that_site_now_A": 2.61, "Pd_to_that_A": 2.66, "over_the_lowest_form_eV": {"r²SCAN": 0.0}}, {"form": "B", "Pd": {"neighbours_A": {"Ru": [2.64, 2.64, 2.68, 2.68, 2.68, 2.71, 2.71, 2.71, 2.72, 2.75, 2.75]}, "next_atom_beyond_those_A": 3.73, "Voronoi_volume_A3": 15.1, "from_the_nearest_Ru_site_A": 0.06, "Bader_charge_e": -0.28}, "emptiest_Ru_site_before_it_was_emptied": {"neighbours_A": {"Ru": [2.64, 2.64, 2.64, 2.64, 2.64, 2.64, 2.7, 2.7, 2.7, 2.7, 2.7, 2.7]}, "next_atom_beyond_those_A": 3.78, "Voronoi_volume_A3": 13.5}, "nearest_atom_to_that_site_now_A": 2.58, "Pd_to_that_A": 2.58, "over_the_lowest_form_eV": {"r²SCAN": 0.01}}, {"form": "C", "Pd": {"neighbours_A": {"Ru": [2.67, 2.67, 2.67, 2.67, 2.67, 2.67, 2.72, 2.72, 2.72, 2.72, 2.73, 2.73]}, "next_atom_beyond_those_A": 3.77, "Voronoi_volume_A3": 13.9, "from_the_nearest_Ru_site_A": 0.0, "Bader_charge_e": -0.28}, "emptiest_Ru_site_before_it_was_emptied": {"neighbours_A": {"Ru": [2.64, 2.64, 2.64, 2.64, 2.64, 2.64, 2.7, 2.7, 2.7, 2.7, 2.7, 2.7]}, "next_atom_beyond_those_A": 3.78, "Voronoi_volume_A3": 13.5}, "nearest_atom_to_that_site_now_A": 2.61, "Pd_to_that_A": 4.69, "over_the_lowest_form_eV": {"r²SCAN": 0.23}}], "lowest_form_over_the_lowest_state_of_Pd_here_eV": {"r²SCAN": 2.6, "PBEsol": 2.83, "RPBE": 2.44}, "main_hops": [{"hop": 1, "between_forms": ["A", "A"], "atoms_that_move_A": [["Pd", 2.61]], "Pd_at_the_top": {"neighbours_A": {"Ru": [2.42, 2.48, 2.48, 2.59, 2.83, 2.83, 2.83, 2.84]}, "next_atom_beyond_those_A": 3.47, "Voronoi_volume_A3": 17.1, "Bader_charge_e": -0.19}, "top_over_its_two_ends_eV": {"r²SCAN": [1.9, 1.9]}, "top_over_the_lowest_form_eV": {"r²SCAN": 1.9}}, {"hop": 2, "between_forms": ["A", "C"], "atoms_that_move_A": [["Ru", 2.66]], "Ru_at_the_top": {"neighbours_A": {"Ru": [2.4, 2.44, 2.44, 2.54, 2.8, 2.8, 2.83, 2.83]}, "next_atom_beyond_those_A": 3.46, "Voronoi_volume_A3": 16.8, "Bader_charge_e": 0.09}, "top_over_its_two_ends_eV": {"r²SCAN": [2.38, 2.15]}, "top_over_the_lowest_form_eV": {"r²SCAN": 2.38}}], "lowest_route_in_any_direction": {"hops_in_a_repeat": 5, "repeat_A": 2.7, "highest_hop": 2, "migration_barrier_eV": {"r²SCAN": 2.38, "PBEsol": 2.46, "RPBE": 2.19}}}, {"defect": "Pd as an interstitial, or on a site beside an interstitial Ru atom", "not_calculated": "The learned potential put this defect's forms, and any routes that it found, over 1 eV above another's."}], "at_the_interface": [{"defect": "Pd on a site", "searched": {"PET-MAD": {"starts": 34, "forms": 18}, "r²SCAN": {"forms": 3}}, "forms": [{"form": "A", "Pd": {"height_A": -0.8, "neighbours_A": {"Ru": [2.65, 2.7, 2.73, 2.73, 2.74, 2.76, 2.76, 2.79, 2.8], "Si": [2.78], "N": [2.93, 2.97]}, "next_atom_beyond_those_A": 3.35, "Voronoi_volume_A3": 15.5, "from_the_nearest_Ru_site_A": 0.25, "Bader_charge_e": -0.19}, "over_the_lowest_form_eV": {"r²SCAN": 0.0}}], "lowest_form_over_the_lowest_state_of_Pd_here_eV": {"r²SCAN": 0.0, "PBEsol": 0.0, "RPBE": 0.0}}, {"defect": "Pd in place of Ru, with one Ru vacancy", "searched": {"PET-MAD": {"starts": 292, "forms": 268, "paths": 327}, "r²SCAN": {"forms": 24, "paths": 14, "further_tops_looked_at": 1}}, "forms": [{"form": "A", "Pd": {"height_A": -0.79, "neighbours_A": {"Si": [2.49], "Ru": [2.66, 2.68, 2.69, 2.72, 2.76, 2.83, 2.88, 2.9], "N": [2.95, 2.99]}, "next_atom_beyond_those_A": 3.31, "Voronoi_volume_A3": 16.1, "from_the_nearest_Ru_site_A": 0.36, "Bader_charge_e": -0.28}, "emptiest_Ru_site_before_it_was_emptied": {"height_A": -1.07, "neighbours_A": {"N": [2.23], "Si": [2.38], "Ru": [2.52, 2.59, 2.62, 2.65, 2.68, 2.7, 2.78, 2.82, 2.82]}, "next_atom_beyond_those_A": 3.02, "Voronoi_volume_A3": 13.0}, "nearest_atom_to_that_site_now_A": 2.16, "Pd_to_that_A": 2.57, "over_the_lowest_form_eV": {"r²SCAN": 0.0}}, {"form": "B", "Pd": {"height_A": -0.82, "neighbours_A": {"Ru": [2.66, 2.67, 2.73, 2.73, 2.75, 2.76, 2.79, 2.84], "Si": [2.83], "N": [2.91, 2.95]}, "next_atom_beyond_those_A": 3.38, "Voronoi_volume_A3": 17.0, "from_the_nearest_Ru_site_A": 0.21, "Bader_charge_e": -0.17}, "emptiest_Ru_site_before_it_was_emptied": {"height_A": -1.02, "neighbours_A": {"Ru": [2.55, 2.57, 2.61, 2.61, 2.61, 2.62, 2.68, 2.82, 2.85], "N": [3.03, 3.07], "Si": [3.04]}, "next_atom_beyond_those_A": 3.55, "Voronoi_volume_A3": 15.1}, "nearest_atom_to_that_site_now_A": 2.51, "Pd_to_that_A": 2.65, "over_the_lowest_form_eV": {"r²SCAN": 0.07}}, {"form": "C", "Pd": {"height_A": -0.83, "neighbours_A": {"Ru": [2.67, 2.67, 2.69, 2.7, 2.7, 2.71, 2.74, 2.89], "N": [2.97, 3.08, 3.11, 3.23]}, "next_atom_beyond_those_A": 3.59, "Voronoi_volume_A3": 17.2, "from_the_nearest_Ru_site_A": 0.26, "Bader_charge_e": -0.12}, "emptiest_Ru_site_before_it_was_emptied": {"height_A": -0.91, "neighbours_A": {"N": [2.38, 2.84], "Si": [2.49, 2.83], "Ru": [2.58, 2.6, 2.61, 2.68, 2.7, 2.71, 2.73, 2.83, 2.87]}, "next_atom_beyond_those_A": 3.63, "Voronoi_volume_A3": 13.4}, "nearest_atom_to_that_site_now_A": 2.44, "Pd_to_that_A": 2.44, "over_the_lowest_form_eV": {"r²SCAN": 0.48}}, {"form": "D", "Pd": {"height_A": -0.68, "neighbours_A": {"N": [2.2]}, "next_atom_beyond_those_A": 2.68, "Voronoi_volume_A3": 16.1, "from_the_nearest_Ru_site_A": 0.32, "Bader_charge_e": -0.14}, "emptiest_Ru_site_before_it_was_emptied": {"height_A": -0.91, "neighbours_A": {"N": [2.38, 2.84], "Si": [2.49, 2.83], "Ru": [2.58, 2.6, 2.61, 2.68, 2.7, 2.71, 2.73, 2.83, 2.87]}, "next_atom_beyond_those_A": 3.63, "Voronoi_volume_A3": 13.4}, "nearest_atom_to_that_site_now_A": 2.48, "Pd_to_that_A": 2.58, "over_the_lowest_form_eV": {"r²SCAN": 0.78}}, {"form": "E", "Pd": {"height_A": -0.83, "neighbours_A": {"Ru": [2.6, 2.62, 2.68, 2.7, 2.7, 2.71, 2.77, 2.8], "N": [3.06, 3.09, 3.09, 3.16]}, "next_atom_beyond_those_A": 3.58, "Voronoi_volume_A3": 16.8, "from_the_nearest_Ru_site_A": 0.21, "Bader_charge_e": -0.13}, "emptiest_Ru_site_before_it_was_emptied": {"height_A": -0.93, "neighbours_A": {"N": [2.19], "Ru": [2.6, 2.62, 2.63, 2.64, 2.67, 2.71, 2.72, 2.73, 2.77]}, "next_atom_beyond_those_A": 3.14, "Voronoi_volume_A3": 14.1}, "nearest_atom_to_that_site_now_A": 2.38, "Pd_to_that_A": 2.66, "over_the_lowest_form_eV": {"r²SCAN": 1.57}}, {"form": "F", "Pd": {"height_A": -0.87, "neighbours_A": {"Si": [2.41, 2.89], "N": [2.55, 2.8], "Ru": [2.59, 2.64, 2.7, 2.73, 2.73, 2.79, 2.82, 3.01]}, "next_atom_beyond_those_A": 3.53, "Voronoi_volume_A3": 15.7, "from_the_nearest_Ru_site_A": 0.16, "Bader_charge_e": -0.28}, "emptiest_Ru_site_before_it_was_emptied": {"height_A": -0.93, "neighbours_A": {"N": [2.19], "Ru": [2.6, 2.62, 2.63, 2.64, 2.67, 2.71, 2.72, 2.73, 2.77]}, "next_atom_beyond_those_A": 3.14, "Voronoi_volume_A3": 14.1}, "nearest_atom_to_that_site_now_A": 2.38, "Pd_to_that_A": 2.59, "over_the_lowest_form_eV": {"r²SCAN": 1.61}}], "lowest_form_over_the_lowest_state_of_Pd_here_eV": {"r²SCAN": 0.92, "PBEsol": 1.02, "RPBE": 0.87}, "main_hops": [{"hop": 1, "between_forms": ["F", "D"], "atoms_that_move_A": [["Pd", 2.43]], "Pd_at_the_top": {"height_A": -0.79, "neighbours_A": {"Si": [2.3], "Ru": [2.5, 2.54, 2.59]}, "next_atom_beyond_those_A": 2.95, "Voronoi_volume_A3": 18.2, "Bader_charge_e": -0.45}, "top_over_its_two_ends_eV": {"r²SCAN": [0.96, 1.79]}, "top_over_the_lowest_form_eV": {"r²SCAN": 2.57}}, {"hop": 2, "between_forms": ["F", "one that isn't listed"], "atoms_that_move_A": [["Ru", 2.44]], "Ru_at_the_top": {"height_A": -0.82, "neighbours_A": {"N": [1.99], "Ru": [2.31, 2.53, 2.65]}, "next_atom_beyond_those_A": 2.77, "Voronoi_volume_A3": 16.7, "Bader_charge_e": 0.38, "moment_muB": 1.08}, "top_over_the_lowest_form_eV": {"r²SCAN": 2.7}}, {"hop": 3, "between_forms": ["C", "E"], "atoms_that_move_A": [["Ru", 2.59]], "Ru_at_the_top": {"height_A": -0.92, "neighbours_A": {"N": [2.03]}, "next_atom_beyond_those_A": 2.43, "Voronoi_volume_A3": 16.5, "Bader_charge_e": 0.41, "moment_muB": 1.34}, "top_over_its_two_ends_eV": {"r²SCAN": [2.25, 1.16]}, "top_over_the_lowest_form_eV": {"r²SCAN": 2.73}}], "lowest_route_along_[2-1-10]": {"hops_in_a_repeat": 35, "repeat_A": {"[2-1-10]": 13.52, "[01-10]": 0.0}, "highest_hop": 3, "migration_barrier_eV": {"r²SCAN": 2.73, "PBEsol": 2.99, "RPBE": 2.54}}, "lowest_route_along_[01-10]": {"hops_in_a_repeat": 35, "repeat_A": {"[2-1-10]": 6.76, "[01-10]": 11.71}, "highest_hop": 3, "migration_barrier_eV": {"r²SCAN": 2.73, "PBEsol": 2.99, "RPBE": 2.54}}}, {"defect": "Pd as an interstitial, or on a site beside an interstitial Ru atom", "searched": {"PET-MAD": {"starts": 266, "forms": 99, "paths": 728}, "r²SCAN": {"forms": 11, "paths": 8, "further_tops_looked_at": 3}}, "forms": [{"form": "A", "Pd": {"height_A": 1.1, "neighbours_A": {"N": [2.1, 2.23, 2.3]}, "next_atom_beyond_those_A": 2.6, "Voronoi_volume_A3": 15.0, "from_the_nearest_Ru_site_A": 2.48, "Bader_charge_e": 0.27}, "host_atoms_well_off_their_sites": 1, "over_the_lowest_form_eV": {"r²SCAN": 0.0}}, {"form": "B", "Pd": {"height_A": 0.79, "neighbours_A": {"N": [2.06, 2.24, 2.39], "Si": [2.4, 2.42, 2.45], "Ru": [2.41, 2.5]}, "next_atom_beyond_those_A": 2.83, "Voronoi_volume_A3": 12.1, "from_the_nearest_Ru_site_A": 2.02, "Bader_charge_e": -0.09}, "host_atoms_well_off_their_sites": 1, "over_the_lowest_form_eV": {"r²SCAN": 2.8}}], "lowest_form_over_the_lowest_state_of_Pd_here_eV": {"r²SCAN": 0.96, "PBEsol": 0.9, "RPBE": 0.99}, "main_hops": [{"hop": 1, "between_forms": ["one that isn't listed", "one that isn't listed"], "atoms_that_move_A": [["Pd", 3.43]], "Pd_at_the_top": {"height_A": 1.23, "neighbours_A": {"N": [2.13, 2.15, 2.34], "Si": [2.29, 2.65], "Ru": [2.5]}, "next_atom_beyond_those_A": 2.72, "Voronoi_volume_A3": 13.7, "Bader_charge_e": -0.04}, "top_over_the_lowest_form_eV": {"r²SCAN": 3.2}}, {"hop": 2, "between_forms": ["B", "A"], "atoms_that_move_A": [["Pd", 3.62]], "Pd_at_the_top": {"height_A": 0.99, "neighbours_A": {"N": [2.05, 2.33, 2.63], "Si": [2.32, 2.32], "Ru": [2.42, 2.64]}, "next_atom_beyond_those_A": 2.84, "Voronoi_volume_A3": 13.3, "Bader_charge_e": -0.19}, "top_over_its_two_ends_eV": {"r²SCAN": [0.48, 3.28]}, "top_over_the_lowest_form_eV": {"r²SCAN": 3.28}}], "lowest_route_along_[2-1-10]": {"hops_in_a_repeat": 12, "repeat_A": {"[2-1-10]": 6.76, "[01-10]": 11.71}, "highest_hop": 2, "migration_barrier_eV": {"r²SCAN": 3.28, "PBEsol": 3.2, "RPBE": 2.87}}, "lowest_route_along_[01-10]": {"hops_in_a_repeat": 12, "repeat_A": {"[2-1-10]": 6.76, "[01-10]": 11.71}, "highest_hop": 2, "migration_barrier_eV": {"r²SCAN": 3.28, "PBEsol": 3.2, "RPBE": 2.87}}}], "result": {"in the perfect crystal": {"carried_in_r²SCAN_by": "Pd in place of Ru, with one Ru vacancy", "activation_energy_eV": {"r²SCAN": 4.98, "PBEsol": 5.29, "RPBE": 4.63}}, "along [2-1-10]": {"carried_in_r²SCAN_by": "Pd in place of Ru, with one Ru vacancy", "activation_energy_eV": {"r²SCAN": 3.65, "PBEsol": 4.01, "RPBE": 3.41}}, "along [01-10]": {"carried_in_r²SCAN_by": "Pd in place of Ru, with one Ru vacancy", "activation_energy_eV": {"r²SCAN": 3.65, "PBEsol": 4.01, "RPBE": 3.41}}, "segregation_energy_eV_negative_if_bound": {"r²SCAN": -0.88, "PBEsol": -0.83, "RPBE": -0.83}, "easiest_top_over_the_lowest_state_in_the_perfect_crystal_eV": {"r²SCAN": 2.76, "PBEsol": 3.18, "RPBE": 2.58}, "easiest_direction_less_the_perfect_crystal_eV": {"r²SCAN": -1.33, "PBEsol": -1.28, "RPBE": -1.22}, "agreement": "The methods agree on the sign. In r²SCAN, PBEsol and RPBE the activation energy is lower along the interface. They span 0.11 eV, or 8% of the largest.", "with_the_segregation_energy_counted": {"about": "That difference plus the segregation energy is the change in the activation energy of the flux of Pd, while it's dilute and in equilibrium with the perfect crystal. A strongly bound one soon fills its sites, and then gains less.", "easiest_direction_less_the_perfect_crystal_eV": {"r²SCAN": -2.21, "PBEsol": -2.11, "RPBE": -2.05}, "agreement": "The methods agree on the sign. In r²SCAN, PBEsol and RPBE that flux has a lower activation energy along the interface. They span 0.16 eV, or 7% of the largest."}, "log10_rates": {"about": "The common logarithm of (kT/h) exp(−E/kT), per second, with that activation energy as E. The prefactor is assumed, and entropies and correlation are left out, so it may be off by a few powers of ten.", "at_100_C": {"easiest direction": {"r²SCAN": -36.4, "PBEsol": -41.3, "RPBE": -33.2, "spread": 8.1}, "perfect crystal": {"r²SCAN": -54.4, "PBEsol": -58.6, "RPBE": -49.6, "spread": 9.0}}, "at_400_C": {"easiest direction": {"r²SCAN": -14.2, "PBEsol": -16.9, "RPBE": -12.4, "spread": 4.5}, "perfect crystal": {"r²SCAN": -24.1, "PBEsol": -26.5, "RPBE": -21.5, "spread": 5.0}}}}, "structures": {"of": "Pd in place of Ru, with one Ru vacancy, at the interface, relaxed in r²SCAN", "cell_A": [[13.5215, 0.0, 0.0], [-6.7608, 11.71, 0.0], [0.0, 0.0, 24.551]], "interface_at_z_A": 12.28, "symbols": "Si Si Si N N N N Si Si Si N N N N Si Si Si N N N N Si Si Si N N N N Si Si Si N N N N Si Si Si N N N N Ru Ru Ru Ru Ru Ru Ru Ru Ru Ru Ru Ru Ru Ru Ru Ru Ru Ru Ru Ru Ru Ru Ru Ru Ru Si Si Si N N N N Si Si Si N N N N Si Si Si N N N N Si Si Si N N N N Si Si Si N N N N Si Si Si N N N N Si Si Si N N N N Si Si Si N N N N Si Si Si N N N N Si Si Si N N N N Si Si Si N N N N Si Si Si N N N N Si Si Si N N N N Si Si Si N N N N Si Si Si N N N N Si Si Si N N N N Si Si Si N N N N Si Si Si N N N N Ru Ru Ru Ru Ru Ru Ru Ru Ru Ru Ru Ru Ru Ru Ru Ru Ru Ru Ru Ru Ru Ru Ru Ru Ru Ru Ru Ru Ru Ru Ru Ru Ru Ru Ru Ru Ru Ru Ru Ru Ru Ru Ru Ru Ru Ru Ru Ru Ru Ru Ru Ru Ru Ru Ru Ru Ru Ru Ru Ru Ru Ru Ru Ru Ru Ru Ru Ru Ru Ru Ru Ru Ru Ru Ru Ru Ru Ru Ru Ru Ru Ru Ru Ru Ru Ru Ru Ru Ru Ru Ru Ru Ru Ru Ru Ru Ru Ru Ru Ru Ru Ru Ru Ru Ru Ru Ru Ru Ru Ru Ru Ru Ru Ru Ru Ru Ru Ru Ru Ru Ru Ru Ru Pd", "lowest_form_A": [[5.56, 6.4, 21.94], [5.19, 9.4, 21.88], [2.72, 7.6, 21.95], [4.49, 7.79, 22.01], [11.28, 1.07, 21.82], [6.95, 1.43, 21.82], [2.04, 9.21, 21.82], [-1.22, 10.32, 21.88], [5.22, 1.65, 21.95], [-4.0, 11.5, 21.94], [4.5, 0.03, 22.01], [4.53, 5.0, 21.82], [0.17, 5.33, 21.82], [2.06, 1.39, 21.82], [-1.19, 2.46, 21.95], [-1.56, 5.52, 21.94], [9.54, 3.7, 21.88], [-2.23, 3.9, 22.01], [-2.26, 8.89, 21.8], [6.95, 9.22, 21.8], [8.83, 5.32, 21.8], [7.97, 1.47, 23.22], [1.5, 10.07, 23.22], [10.8, 0.17, 23.22], [9.01, 0.0, 23.22], [2.04, 6.82, 23.37], [6.61, 6.43, 23.38], [4.72, 10.33, 23.2], [1.08, 5.34, 23.28], [1.6, 2.17, 23.28], [4.08, 4.2, 23.28], [2.25, 3.9, 23.21], [-4.5, 10.58, 23.38], [-0.18, 10.26, 23.2], [4.88, 2.63, 23.37], [7.9, 9.18, 23.23], [8.38, 6.16, 23.23], [-2.76, 8.08, 23.23], [-4.51, 7.81, 23.18], [8.97, 2.83, 23.2], [-0.17, 2.26, 23.37], [-2.11, 6.41, 23.38], [4.95, 10.17, 0.68], [10.39, 0.82, 0.84], [9.0, 3.11, 0.68], [7.59, 5.4, 0.71], [6.31, 7.77, 0.62], [-5.88, 10.24, 0.71], [-0.46, 0.89, 0.66], [-1.81, 3.14, 0.74], [-3.13, 5.49, 0.62], [-4.51, 7.81, 0.79], [-3.19, 10.16, 0.62], [2.24, 0.79, 0.64], [0.85, 3.18, 0.82], [-0.44, 5.47, 0.64], [-1.72, 7.78, 0.71], [-0.43, 10.15, 0.68], [4.94, 0.76, 0.74], [3.58, 3.05, 0.82], [2.33, 5.48, 0.82], [1.0, 7.76, 0.66], [2.27, 10.11, 0.84], [7.61, 0.78, 0.84], [6.22, 3.07, 0.66], [4.96, 5.45, 0.64], [3.63, 7.81, 0.74], [5.6, 6.35, 13.27], [5.11, 9.45, 13.12], [2.73, 7.5, 13.33], [4.49, 7.74, 13.2], [11.28, 1.22, 13.31], [6.8, 1.37, 13.32], [2.07, 9.08, 13.32], [-1.19, 10.14, 13.32], [5.09, 1.53, 13.34], [-4.07, 11.44, 13.27], [-2.27, 11.55, 13.37], [4.53, 4.96, 13.23], [0.12, 5.27, 13.23], [2.1, 1.38, 13.22], [-1.23, 2.61, 13.32], [-1.61, 5.58, 13.29], [9.36, 3.69, 13.3], [11.12, 3.97, 13.36], [-2.2, 8.76, 13.23], [6.87, 9.31, 13.14], [8.65, 5.26, 13.21], [7.9, 1.37, 14.62], [1.56, 10.05, 14.63], [10.75, 0.2, 14.58], [8.99, -0.02, 14.53], [2.21, 6.67, 14.75], [6.52, 6.38, 14.73], [4.69, 10.28, 14.63], [1.16, 5.26, 14.63], [1.55, 2.28, 14.61], [3.98, 4.08, 14.62], [2.24, 3.88, 14.52], [-4.58, 10.63, 14.71], [-0.19, 10.21, 14.72], [4.64, 2.46, 14.73], [7.9, 9.23, 14.58], [8.24, 6.19, 14.62], [-2.81, 7.96, 14.64], [-4.56, 7.8, 14.54], [8.91, 2.81, 14.7], [-0.2, 2.5, 14.72], [-2.08, 6.38, 14.75], [5.51, 6.37, 16.14], [5.19, 9.41, 16.07], [2.71, 7.59, 16.14], [4.46, 7.79, 16.08], [11.26, 1.01, 16.08], [6.95, 1.4, 16.11], [2.01, 9.21, 16.11], [-1.24, 10.25, 16.12], [5.2, 1.6, 16.15], [-4.05, 11.5, 16.12], [4.48, -0.02, 16.11], [4.49, 4.92, 16.1], [0.19, 5.31, 16.11], [1.99, 1.41, 16.09], [-1.23, 2.44, 16.13], [-1.57, 5.49, 16.15], [9.47, 3.7, 16.11], [11.24, 3.87, 16.1], [-2.29, 8.83, 16.09], [6.94, 9.23, 16.06], [8.75, 5.32, 16.08], [7.95, 1.41, 17.54], [1.52, 10.08, 17.54], [10.76, 0.17, 17.52], [8.99, -0.02, 17.52], [2.22, 6.75, 17.58], [6.51, 6.35, 17.57], [4.72, 10.27, 17.52], [1.19, 5.31, 17.54], [1.52, 2.27, 17.53], [3.99, 4.08, 17.54], [2.23, 3.89, 17.52], [-4.55, 10.66, 17.56], [-0.24, 10.25, 17.55], [4.72, 2.47, 17.58], [7.94, 9.22, 17.5], [8.27, 6.18, 17.52], [-2.78, 7.98, 17.53], [-4.54, 7.79, 17.5], [8.98, 2.85, 17.55], [-0.24, 2.44, 17.57], [-2.04, 6.37, 17.58], [5.53, 6.37, 19.02], [5.2, 9.41, 18.97], [2.73, 7.61, 19.02], [4.49, 7.79, 19.02], [11.27, 1.02, 18.96], [6.97, 1.44, 18.98], [2.0, 9.22, 18.98], [-1.23, 10.27, 18.99], [5.21, 1.61, 19.03], [-4.03, 11.51, 19.01], [4.49, -0.01, 19.02], [4.51, 4.93, 18.98], [0.21, 5.34, 18.99], [2.0, 1.41, 18.98], [-1.22, 2.46, 19.02], [-1.55, 5.51, 19.02], [9.5, 3.71, 18.98], [-2.26, 3.89, 19.03], [-2.26, 8.83, 18.96], [6.97, 9.24, 18.95], [8.76, 5.32, 18.96], [7.97, 1.43, 20.41], [1.52, 10.09, 20.41], [10.77, 0.18, 20.4], [9.01, -0.0, 20.44], [2.23, 6.76, 20.47], [6.53, 6.37, 20.46], [4.73, 10.27, 20.41], [1.2, 5.33, 20.42], [1.53, 2.28, 20.41], [4.0, 4.09, 20.42], [2.25, 3.9, 20.44], [-4.52, 10.66, 20.46], [-0.24, 10.28, 20.42], [4.73, 2.48, 20.47], [7.96, 9.23, 20.39], [8.29, 6.19, 20.39], [-2.76, 7.99, 20.4], [-4.52, 7.8, 20.41], [9.01, 2.86, 20.42], [-0.22, 2.46, 20.46], [-2.04, 6.38, 20.47], [3.64, 10.94, 2.87], [9.0, 1.59, 2.86], [7.66, 3.9, 2.77], [6.32, 6.28, 2.85], [4.99, 8.61, 2.74], [6.31, 10.95, 2.76], [11.74, 1.58, 2.79], [10.35, 3.93, 2.74], [9.02, 6.21, 2.76], [7.63, 8.62, 2.76], [-4.48, 10.92, 2.85], [0.92, 1.55, 2.78], [-0.49, 3.94, 2.81], [-1.82, 6.24, 2.85], [-3.11, 8.61, 2.76], [-1.8, 10.91, 2.74], [3.6, 1.52, 2.81], [2.26, 3.91, 2.82], [0.89, 6.25, 2.78], [-0.42, 8.59, 2.76], [0.9, 10.91, 2.87], [6.3, 1.58, 2.79], [4.97, 3.93, 2.78], [3.66, 6.27, 2.81], [2.26, 8.57, 2.79], [4.99, 10.14, 4.93], [10.38, 0.8, 4.94], [9.03, 3.15, 4.93], [7.68, 5.47, 4.91], [6.32, 7.83, 4.92], [7.66, 10.16, 4.93], [-0.44, 0.8, 4.94], [11.72, 3.13, 4.94], [10.37, 5.46, 4.93], [-4.49, 7.82, 4.91], [-3.13, 10.16, 4.92], [2.26, 0.79, 4.92], [0.9, 3.13, 4.93], [-0.44, 5.48, 4.91], [-1.78, 7.82, 4.91], [-0.46, 10.15, 4.93], [4.97, 0.78, 4.94], [3.63, 3.13, 4.94], [2.27, 5.49, 4.94], [0.92, 7.82, 4.93], [2.28, 10.14, 4.95], [7.66, 0.79, 4.95], [6.32, 3.13, 4.93], [4.97, 5.48, 4.93], [3.62, 7.83, 4.95], [3.63, 10.94, 7.11], [9.04, 1.58, 7.1], [7.69, 3.92, 7.08], [6.34, 6.26, 7.1], [4.97, 8.6, 7.09], [6.33, 10.94, 7.07], [11.76, 1.57, 7.1], [10.4, 3.9, 7.08], [9.04, 6.27, 7.05], [7.7, 8.59, 7.05], [-4.49, 10.94, 7.09], [0.92, 1.59, 7.1], [-0.41, 3.91, 7.1], [-1.77, 6.27, 7.08], [-3.15, 8.6, 7.04], [-1.77, 10.96, 7.08], [3.63, 1.6, 7.1], [2.28, 3.93, 7.05], [0.93, 6.26, 7.1], [-0.43, 8.62, 7.08], [0.92, 10.95, 7.1], [6.34, 1.6, 7.1], [4.97, 3.93, 7.1], [3.61, 6.28, 7.12], [2.26, 8.6, 7.11], [4.98, 10.13, 9.19], [10.4, 0.78, 9.2], [9.04, 3.13, 9.23], [7.76, 5.47, 9.16], [6.32, 7.86, 9.16], [7.64, 10.11, 9.18], [-0.4, 0.76, 9.25], [-1.71, 3.1, 9.22], [10.39, 5.48, 9.15], [-4.47, 7.81, 9.22], [-3.12, 10.15, 9.15], [2.28, 0.84, 9.16], [0.94, 3.12, 9.29], [-0.39, 5.47, 9.17], [-1.8, 7.89, 9.15], [-0.42, 10.18, 9.22], [4.99, 0.88, 9.22], [3.66, 3.17, 9.28], [2.27, 5.53, 9.3], [0.88, 7.81, 9.25], [2.28, 10.18, 9.21], [7.69, 0.82, 9.23], [6.35, 3.19, 9.25], [4.97, 5.49, 9.19], [3.62, 7.87, 9.28], [9.07, 1.54, 11.29], [7.72, 4.02, 11.34], [6.4, 6.32, 11.11], [6.46, 10.84, 11.36], [11.75, 1.41, 11.29], [10.54, 3.93, 11.22], [9.09, 6.2, 11.32], [7.64, 8.59, 11.3], [-4.47, 10.91, 11.09], [1.0, 1.52, 11.35], [-0.32, 3.9, 11.41], [-1.81, 6.3, 11.12], [-3.12, 8.65, 11.3], [-1.83, 11.06, 11.23], [3.58, 1.68, 11.4], [2.31, 3.98, 11.29], [0.84, 6.25, 11.4], [-0.53, 8.58, 11.32], [0.94, 11.02, 11.27], [6.44, 1.67, 11.3], [5.0, 4.01, 11.37], [3.64, 6.31, 11.42], [2.08, 8.68, 11.29], [3.74, 10.75, 11.49]], "top_of_the_easiest_route_A": [[5.56, 6.4, 21.94], [5.19, 9.4, 21.88], [2.72, 7.6, 21.95], [4.49, 7.79, 22.01], [11.28, 1.07, 21.82], [6.95, 1.43, 21.82], [2.04, 9.21, 21.82], [-1.22, 10.32, 21.88], [5.22, 1.65, 21.95], [-4.0, 11.5, 21.94], [4.5, 0.03, 22.01], [4.53, 5.0, 21.82], [0.17, 5.33, 21.82], [2.06, 1.39, 21.82], [-1.19, 2.46, 21.95], [-1.56, 5.52, 21.94], [9.54, 3.7, 21.88], [-2.23, 3.9, 22.01], [-2.26, 8.89, 21.8], [6.95, 9.22, 21.8], [8.83, 5.32, 21.8], [7.97, 1.47, 23.22], [1.5, 10.07, 23.22], [10.8, 0.17, 23.22], [9.01, 0.0, 23.22], [2.04, 6.82, 23.37], [6.61, 6.43, 23.38], [4.72, 10.33, 23.2], [1.08, 5.34, 23.28], [1.6, 2.17, 23.28], [4.08, 4.2, 23.28], [2.25, 3.9, 23.21], [-4.5, 10.58, 23.38], [-0.18, 10.26, 23.2], [4.88, 2.63, 23.37], [7.9, 9.18, 23.23], [8.38, 6.16, 23.23], [-2.76, 8.08, 23.23], [-4.51, 7.81, 23.18], [8.97, 2.83, 23.2], [-0.17, 2.26, 23.37], [-2.11, 6.41, 23.38], [4.95, 10.17, 0.68], [10.39, 0.82, 0.84], [9.0, 3.11, 0.68], [7.59, 5.4, 0.71], [6.31, 7.77, 0.62], [-5.88, 10.24, 0.71], [-0.46, 0.89, 0.66], [-1.81, 3.14, 0.74], [-3.13, 5.49, 0.62], [-4.51, 7.81, 0.79], [-3.19, 10.16, 0.62], [2.24, 0.79, 0.64], [0.85, 3.18, 0.82], [-0.44, 5.47, 0.64], [-1.72, 7.78, 0.71], [-0.43, 10.15, 0.68], [4.94, 0.76, 0.74], [3.58, 3.05, 0.82], [2.33, 5.48, 0.82], [1.0, 7.76, 0.66], [2.27, 10.11, 0.84], [7.61, 0.78, 0.84], [6.22, 3.07, 0.66], [4.96, 5.45, 0.64], [3.63, 7.81, 0.74], [5.64, 6.36, 13.29], [5.32, 9.52, 13.31], [2.89, 7.53, 13.33], [4.65, 7.87, 13.36], [11.27, 1.18, 13.32], [6.84, 1.35, 13.32], [2.12, 9.06, 13.32], [-1.15, 10.14, 13.31], [5.13, 1.53, 13.33], [-4.04, 11.43, 13.29], [-2.24, 11.55, 13.35], [4.54, 5.0, 13.24], [0.12, 5.26, 13.36], [2.08, 1.36, 13.24], [-1.18, 2.52, 13.29], [-1.56, 5.56, 13.29], [9.44, 3.66, 13.26], [11.21, 3.92, 13.28], [-2.16, 8.75, 13.23], [7.02, 9.35, 13.23], [8.72, 5.24, 13.2], [7.94, 1.37, 14.62], [1.59, 10.03, 14.63], [10.76, 0.22, 14.64], [9.01, -0.04, 14.56], [2.3, 6.68, 14.74], [6.58, 6.36, 14.74], [4.75, 10.34, 14.71], [1.21, 5.3, 14.66], [1.58, 2.28, 14.63], [4.01, 4.09, 14.63], [2.27, 3.89, 14.54], [-4.5, 10.62, 14.75], [-0.16, 10.2, 14.71], [4.68, 2.47, 14.72], [8.01, 9.22, 14.64], [8.3, 6.16, 14.62], [-2.75, 7.94, 14.64], [-4.5, 7.78, 14.57], [8.97, 2.8, 14.68], [-0.17, 2.48, 14.71], [-2.07, 6.36, 14.74], [5.56, 6.36, 16.14], [5.24, 9.42, 16.12], [2.76, 7.6, 16.15], [4.52, 7.8, 16.11], [11.27, 1.03, 16.11], [6.98, 1.41, 16.11], [2.05, 9.21, 16.12], [-1.2, 10.25, 16.12], [5.23, 1.6, 16.14], [-4.0, 11.51, 16.15], [4.53, -0.02, 16.11], [4.53, 4.92, 16.1], [0.24, 5.34, 16.13], [2.03, 1.41, 16.11], [-1.2, 2.45, 16.13], [-1.53, 5.49, 16.14], [9.51, 3.69, 16.1], [11.27, 3.87, 16.1], [-2.24, 8.82, 16.09], [7.0, 9.23, 16.09], [8.79, 5.3, 16.08], [7.98, 1.41, 17.54], [1.55, 10.08, 17.54], [10.78, 0.18, 17.54], [9.02, -0.01, 17.53], [2.25, 6.76, 17.59], [6.54, 6.35, 17.58], [4.75, 10.28, 17.55], [1.22, 5.32, 17.56], [1.54, 2.28, 17.54], [4.02, 4.08, 17.54], [2.26, 3.89, 17.53], [-4.51, 10.66, 17.58], [-0.22, 10.25, 17.55], [4.75, 2.47, 17.58], [7.98, 9.22, 17.53], [8.3, 6.17, 17.52], [-2.74, 7.98, 17.53], [-4.5, 7.79, 17.52], [9.01, 2.85, 17.55], [-0.22, 2.44, 17.57], [-2.01, 6.36, 17.58], [5.56, 6.37, 19.02], [5.23, 9.41, 18.99], [2.76, 7.61, 19.03], [4.51, 7.8, 19.03], [11.29, 1.03, 18.98], [6.99, 1.44, 18.98], [2.02, 9.22, 18.98], [-1.21, 10.28, 18.99], [5.22, 1.61, 19.03], [-4.01, 11.52, 19.02], [4.51, -0.01, 19.03], [4.53, 4.93, 18.98], [0.23, 5.34, 18.99], [2.02, 1.41, 18.99], [-1.2, 2.47, 19.02], [-1.53, 5.51, 19.02], [9.52, 3.71, 18.98], [-2.25, 3.9, 19.02], [-2.24, 8.83, 18.97], [6.99, 9.24, 18.97], [8.78, 5.32, 18.96], [7.98, 1.43, 20.41], [1.53, 10.09, 20.41], [10.78, 0.18, 20.41], [9.02, -0.0, 20.44], [2.24, 6.76, 20.48], [6.54, 6.37, 20.47], [4.74, 10.27, 20.42], [1.21, 5.33, 20.42], [1.54, 2.28, 20.42], [4.01, 4.09, 20.42], [2.26, 3.9, 20.44], [-4.51, 10.66, 20.47], [-0.23, 10.28, 20.42], [4.74, 2.48, 20.47], [7.98, 9.23, 20.4], [8.3, 6.19, 20.39], [-2.75, 7.99, 20.4], [-4.51, 7.8, 20.42], [9.02, 2.86, 20.42], [-0.22, 2.46, 20.47], [-2.03, 6.38, 20.47], [3.63, 10.94, 2.86], [8.99, 1.59, 2.86], [7.65, 3.89, 2.76], [6.31, 6.27, 2.85], [4.98, 8.6, 2.74], [6.3, 10.95, 2.76], [11.73, 1.58, 2.79], [10.34, 3.92, 2.74], [9.01, 6.21, 2.76], [7.62, 8.62, 2.76], [-4.49, 10.93, 2.85], [0.92, 1.55, 2.78], [-0.49, 3.95, 2.81], [-1.83, 6.24, 2.84], [-3.12, 8.62, 2.76], [-1.81, 10.91, 2.74], [3.59, 1.51, 2.81], [2.25, 3.91, 2.82], [0.88, 6.24, 2.79], [-0.43, 8.59, 2.76], [0.89, 10.91, 2.86], [6.29, 1.57, 2.79], [4.96, 3.93, 2.78], [3.66, 6.27, 2.81], [2.26, 8.57, 2.79], [4.97, 10.14, 4.92], [10.36, 0.8, 4.93], [9.01, 3.15, 4.92], [7.66, 5.47, 4.91], [6.3, 7.83, 4.92], [7.65, 10.16, 4.91], [-0.46, 0.79, 4.93], [11.7, 3.13, 4.93], [10.34, 5.46, 4.91], [-4.51, 7.82, 4.9], [-3.15, 10.16, 4.92], [2.24, 0.79, 4.93], [0.89, 3.13, 4.95], [-0.46, 5.48, 4.92], [-1.81, 7.83, 4.9], [-0.48, 10.15, 4.92], [4.96, 0.78, 4.94], [3.61, 3.12, 4.93], [2.25, 5.48, 4.95], [0.9, 7.82, 4.92], [2.26, 10.14, 4.93], [7.64, 0.79, 4.93], [6.3, 3.13, 4.93], [4.96, 5.47, 4.93], [3.6, 7.82, 4.95], [3.6, 10.94, 7.08], [9.02, 1.58, 7.08], [7.67, 3.92, 7.07], [6.31, 6.25, 7.09], [4.93, 8.6, 7.08], [6.3, 10.94, 7.07], [11.73, 1.55, 7.08], [10.37, 3.91, 7.07], [9.01, 6.27, 7.04], [7.67, 8.59, 7.05], [-4.52, 10.95, 7.09], [0.89, 1.58, 7.08], [-0.45, 3.9, 7.07], [-1.84, 6.3, 7.02], [-3.18, 8.61, 7.05], [-1.8, 10.96, 7.07], [3.6, 1.59, 7.1], [2.24, 3.92, 7.11], [0.9, 6.26, 7.09], [-0.46, 8.61, 7.06], [0.9, 10.95, 7.08], [6.32, 1.6, 7.09], [4.95, 3.91, 7.1], [3.58, 6.25, 7.08], [2.23, 8.59, 7.09], [4.94, 10.16, 9.21], [10.37, 0.78, 9.21], [9.03, 3.14, 9.21], [7.72, 5.47, 9.16], [6.31, 7.83, 9.15], [7.62, 10.11, 9.15], [-0.44, 0.77, 9.26], [-1.73, 3.08, 9.15], [10.35, 5.5, 9.14], [-4.51, 7.82, 9.23], [-3.17, 10.16, 9.15], [2.22, 0.85, 9.17], [0.85, 3.2, 9.37], [-0.46, 5.49, 9.09], [-1.84, 7.9, 9.15], [-0.44, 10.18, 9.2], [4.97, 0.85, 9.21], [3.63, 3.15, 9.27], [2.13, 5.45, 9.31], [0.85, 7.79, 9.22], [2.24, 10.16, 9.22], [7.67, 0.82, 9.2], [6.34, 3.17, 9.24], [4.93, 5.45, 9.16], [3.51, 7.78, 9.22], [3.54, 10.94, 11.26], [9.06, 1.54, 11.28], [7.71, 4.02, 11.34], [6.33, 6.28, 11.11], [4.87, 8.46, 11.23], [6.41, 10.88, 11.33], [11.73, 1.4, 11.3], [10.68, 3.92, 11.17], [9.08, 6.2, 11.31], [7.59, 8.6, 11.3], [-4.53, 10.92, 11.11], [0.94, 1.47, 11.43], [-1.86, 6.35, 11.11], [-3.12, 8.65, 11.32], [-1.85, 11.02, 11.21], [3.62, 1.57, 11.32], [0.29, 5.0, 11.35], [-0.53, 8.62, 11.31], [0.94, 11.02, 11.25], [6.44, 1.66, 11.29], [5.05, 4.0, 11.37], [3.55, 6.2, 11.35], [2.11, 8.67, 11.28], [2.44, 3.8, 11.61]]}, "notes_on_the_results": {"doubts": ["For Pd in place of Ru, with one Ru vacancy, at the interface: the final single point at its highest point along [2-1-10] is magnetic, which lowers it by 0.07 eV in r²SCAN, and it wasn't relaxed in that state.", "For Pd in place of Ru, with one Ru vacancy, at the interface: the final single point at its highest point along [01-10] is magnetic, which lowers it by 0.07 eV in r²SCAN, and it wasn't relaxed in that state."]}, "run_times": ["search for forms and paths on the learned potential PET-MAD, 22 runs (95 to 319 atoms): 2 to 8,520 s each on 8 vCPUs (AMD EPYC, AMD EPYC 9755, Intel Xeon).", "search for forms and paths on the learned potential PET-MAD, 2 runs (317 to 319 atoms): 8,259 to 20,534 s each on 16 vCPUs (AMD EPYC, Intel Xeon).", "force constants on the learned potential PET-MAD, from which DFT's optimiser starts, 20 runs (317 to 319 atoms): 127 to 1,275 s each on 8 vCPUs (AMD EPYC, AMD EPYC 9755, Intel Xeon).", "r²SCAN relaxations of forms, paths and saddles in the DFT code, 24 runs (317 to 319 atoms): 26 to 328 s each on one H100.", "r²SCAN single point, with a search for lower electronic states, in the DFT code, 14 runs (317 to 319 atoms): 105 to 175 s each on one H100.", "PBEsol stresses of the perfect crystal, for its lattice, in the DFT code (2 atoms): 13 s on 16 vCPUs (AMD EPYC).", "PBEsol single point, with a search for lower electronic states, in the DFT code, 6 runs (317 to 319 atoms): 56 to 74 s each on one H100.", "RPBE stresses of the perfect crystal, for its lattice, in the DFT code (2 atoms): 13 s on 16 vCPUs (AMD EPYC).", "RPBE single point, with a search for lower electronic states, in the DFT code, 6 runs (317 to 319 atoms): 59 to 90 s each on one H100.", "r²SCAN single point, with a search for lower electronic states, in the DFT code (318 atoms): 100 s on one H200.", "PBEsol single point, with a search for lower electronic states, in the DFT code (318 atoms): 60 s on one H200.", "RPBE single point, with a search for lower electronic states, in the DFT code (318 atoms): 60 s on one H200.", "r²SCAN relaxations of forms, paths and saddles in the DFT code, 7 runs (95 to 96 atoms): 265 to 695 s each on 8 vCPUs (AMD EPYC 9755).", "r²SCAN single point, with a search for lower electronic states, in the DFT code, 7 runs (95 to 96 atoms): 584 to 1,426 s each on 8 vCPUs (AMD EPYC, AMD EPYC 9755).", "PBEsol single point, with a search for lower electronic states, in the DFT code, 5 runs (95 to 96 atoms): 355 to 802 s each on 8 vCPUs (AMD EPYC, AMD EPYC 9755).", "RPBE single point, with a search for lower electronic states, in the DFT code, 5 runs (95 to 96 atoms): 338 to 742 s each on 8 vCPUs (AMD EPYC, AMD EPYC 9755)."]}